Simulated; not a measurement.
{"formula": "Zr2SeS3", "space_group": "Pmn2_1", "property": "Bader charges", "method": {"name": "r²SCAN+rVV10, with Bader's analysis of the density", "program": "our DFT code", "known_error": "In our tests on over 100 crystals, our DFT code's and VASP's mean charges of an element differed by 0.01 e in the median, and by about 0.3 e at most, in perchlorates, where our DFT code's match a calculation with all the electrons."}, "notes": ["A Bader charge is not an oxidation state: in a salt it's usually smaller, and in an alloy it also counts how the atoms share the space.", "Our own script averages the atoms' charges, and gives any maximum of the density on a bond between two like atoms of a non-metal or metalloid to those atoms."], "caution": "The crystal's structure or ground state is in some doubt; see the notes after the results.", "values": {"mean_charges_e": {"Zr": 2.15, "Se": -0.99, "S": -1.11}, "mean_basin_volumes_Å3": {"Zr": 12.5, "Se": 31.7, "S": 28.9}}, "structure": {"cell": {"a": 3.703, "b": 6.414, "c": 12.077}, "sites": [["Zr", "2a", 0, 0.0809, 0], ["Zr", "2a", 0, 0.4149, 0.4979], ["Se", "2a", 0, 0.7504, 0.3647], ["S", "2a", 0, 0.0827, 0.6166], ["S", "2a", 0, 0.4153, 0.1155], ["S", "2a", 0, 0.7496, 0.8797]], "relaxed_in": "r²SCAN+rVV10", "starting_structure": "a calculated one from the Open Quantum Materials Database"}, "ground_state": {"method": "r²SCAN+rVV10", "program": "our DFT code", "energy_above_hull_meV_per_atom": 6, "magnetic_order": "none"}, "notes_on_the_results": {"notes": ["The remaining notes are on the crystal's structure and ground state.", "At its size, the gap in r²SCAN+rVV10 is typically 20 to 40% too narrow, by our tests, and can be under half the real one."]}, "run_times": {"this_property": ["Our DFT code, r²SCAN+rVV10 single point with Bader charges (12 atoms, 150 k-points): 38 s on 4 vCPUs (AMD EPYC)."]}}